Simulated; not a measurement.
{"formula": "InCrTe4", "space_group": "C2/m", "property": "relaxed structure and formation energy", "method": {"name": "r²SCAN+rVV10", "program": "dft", "known_error": "On layered crystals in our tests, it missed measured formation enthalpies by 0.08 eV per atom and volumes by 1.9% on average. Its competing phases and elements may have used any of our builds. Put on one zero, their energies agreed within 0.13 meV per atom in nine of ten, but about one magnetic run in fifty ended in another state."}, "notes": ["A learned potential took the relaxation's first steps, and DFT finished it. No distortion of lower symmetry was looked for, except any that an order of spins or orbitals brings, so the crystal may be unstable against one.", "The values with spin–orbit coupling rest on a further run, with no atom moved and the spins started along c. All the others leave it out.", "The hull is built from a list of measured and predicted phases of these elements, in the same method. Most of those were relaxed by a learned potential and then loosely by DFT, which in a few left the potential's cell as it was.", "In our tests the cohesive energies of 22 transition metals missed by 0.4 eV per atom on average, and a compound carries its elements' errors in proportion.", "The states at the Fermi level are averaged over about 0.1 eV.", "A label such as Te1 counts that element's sites, in the structure's order.", "The formation energy is relative to fcc In, antiferromagnetic bcc Cr and trigonal Te.", "Our list of phases has no other structure of this formula, so none was compared.", "r²SCAN+rVV10 can give a metal moments that are too large, or that the real one lacks, and can choose the wrong order."], "values": {"formation_energy_eV_per_atom": -0.273, "energy_above_hull_meV_per_atom": 98, "cohesive_energy_eV_per_atom": 3.01, "band_gap_eV": 0.0, "states_at_fermi_level_per_eV_per_atom": 0.54, "unenhanced_sommerfeld_coefficient_mJ_per_K2_per_mol_of_atoms": 1.28, "density_g_per_cm3": 6.67, "volume_Å3_per_atom": 28.11, "magnetic_order": "antiferromagnetic", "kind_of_order_is_decided_in_this_method": true, "net_moment_μB_per_formula_unit": 0.0, "formation_energy_with_spin_orbit_eV_per_atom": -0.279, "band_gap_with_spin_orbit_eV": 0.0, "states_at_fermi_level_with_spin_orbit_per_eV_per_atom": 0.53, "dimensions_of_bonding": 2, "is_polar": false, "nearest_neighbours_Å": {"Cr–Te": 2.75, "In–Te": 2.94}, "neighbours": {"In": "6 Te (2 at 2.94 and 4 at 2.96 Å) [InTe₆ octahedron, angles 81 to 99°]", "Cr": "6 Te at 2.75 Å [CrTe₆ octahedron, angles 84 to 96°]", "Te1": "2 Cr at 2.75 Å and 1 In at 2.94 Å", "Te2": "1 Cr at 2.75 Å, 2 In at 2.96 Å and 2 Te at 3.30 Å"}, "lowest_mixture_of_other_formulas": [{"formula": "In2Te5", "space_group": "I4/m", "share_of_atoms": 0.525, "formation_energy_eV_per_atom": -0.309, "structure_is_by_analogy": true}, {"formula": "Cr5Te8", "space_group": "C2/m", "share_of_atoms": 0.433, "formation_energy_eV_per_atom": -0.442, "structure_is_from": "the Materials Project"}, {"formula": "In2Te3", "space_group": "Cc", "share_of_atoms": 0.042, "formation_energy_eV_per_atom": -0.42, "structure_is_from": "our own calculations"}], "energy_above_that_mixture_meV_per_atom": 98}, "structure": {"cell": {"a": 13.334, "b": 4.082, "c": 7.328, "beta": 122.26}, "sites": [["In", "2a", 0, 0, 0], ["Cr", "2d", 0, 0.5, 0.5], ["Te", "4i", 0.1299, 0, 0.7785], ["Te", "4i", 0.3576, 0, 0.6668]], "relaxed_in": "r²SCAN+rVV10", "before_relaxation": {"source": "a calculated one from the Alexandria database", "space_group": "C2/m", "cell": {"a": 13.611, "b": 3.994, "c": 7.431, "beta": 121.04}, "sites": [["In", "2a", 0, 0, 0], ["Cr", "2d", 0, 0.5, 0.5], ["Te", "4i", 0.1267, 0, 0.7719], ["Te", "4i", 0.3593, 0, 0.6573]]}}, "notes_on_the_results": {"notes": ["Through its 6 Te, In shares edges with 2 In and 4 Cr. Through its 6 Te, Cr shares edges with 4 In and 2 Cr.", "The strongest bonds, judged by their lengths, form layers, and the shortest contact between those is Te–Te at 3.30 Å."]}, "run_times": {"relaxation_and_ground_state": ["The learned potential PET-OMat, first guess at the structure, which DFT may not use (6 atoms): 9 s on 4 vCPUs (AMD EPYC).", "r²SCAN+rVV10 single point (6 atoms, 54 k-points, spin-polarised): 14 s on 4 vCPUs (AMD EPYC).", "r²SCAN+rVV10 single point, 12 runs (spin-polarised, light settings): from 8 s (6 atoms, 300 k-points) to 29 s (24 atoms, 100 k-points) on 16 vCPUs (AMD EPYC), summing to 2.5 min.", "r²SCAN+rVV10 relaxation, 4 runs (spin-polarised): from 19 s (6 atoms, 225 k-points, 7 steps) to 37 s (12 atoms, 120 k-points, 8 steps) on 16 vCPUs (AMD EPYC), summing to 2.0 min.", "r²SCAN+rVV10 single point with band energies (12 atoms, 270 k-points, bands at 200 k-points, spin-polarised): 34 s on 16 vCPUs (AMD EPYC).", "r²SCAN+rVV10 single point with density of states (12 atoms, 72 k-points, 576-point k-mesh for the density of states, spin-polarised): 23 s on 16 vCPUs (AMD EPYC).", "r²SCAN+rVV10+SOC single point with density of states (12 atoms, 72 k-points, 576-point k-mesh for the density of states): 90 s on 16 vCPUs (AMD EPYC).", "Together these used 1.9 vCPU-hours."]}}